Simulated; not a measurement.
{"formula": "AgCuPSe4", "space_group": "I-4", "property": "Bader charges", "method": {"name": "r²SCAN+rVV10, with Bader's analysis of the density", "program": "our DFT code", "known_error": "In our tests on over 100 crystals, our DFT code's and VASP's mean charges of an element differed by 0.01 e in the median, and by about 0.3 e at most, in perchlorates, where our DFT code's match a calculation with all the electrons."}, "notes": ["A Bader charge is not an oxidation state: in a salt it's usually smaller, and in an alloy it also counts how the atoms share the space.", "Our own script averages the atoms' charges, and gives any maximum of the density on a bond between two like atoms of a non-metal or metalloid to those atoms.", "Electrons between the atoms, as in an electride, count as an atom's unless the density has a maximum there."], "values": {"mean_charges_e": {"Ag": 0.37, "Cu": 0.48, "P": 0.51, "Se": -0.34}, "mean_basin_volumes_Å3": {"Ag": 21.6, "Cu": 14.5, "P": 15.1, "Se": 29.7}}, "structure": {"cell": {"a": 6.094, "c": 9.164}, "sites": [["Ag", "2a", 0, 0, 0], ["Cu", "2b", 0, 0, 0.5], ["P", "2c", 0, 0.5, 0.25], ["Se", "8g", 0.2092, 0.2585, 0.3672]], "relaxed_in": "r²SCAN+rVV10", "starting_structure": "a calculated one from the Alexandria database"}, "ground_state": {"method": "r²SCAN+rVV10", "program": "our DFT code", "energy_above_hull_meV_per_atom": 45, "magnetic_order": "none"}, "run_times": {"this_property": ["Our DFT code, r²SCAN+rVV10 single point with Bader charges (7 atoms, 8×8×8 k-mesh): 46 s on 4 vCPUs (AMD EPYC)."]}}